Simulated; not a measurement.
{"formula": "V2O2F3", "space_group": "P-1", "property": "lattice thermal conductivity", "of": {"temperature_K": 300}, "method": {"name": "the phonons' Boltzmann equation with three-phonon, four-phonon and isotope scattering but none by spins, and wave-like tunnelling between branches, on forces from r²SCAN+U", "program": "The DFT code, phono3py 4.13 and FourPhonon 1.3, with our own scripts for the force constants", "known_error": "Our test against measurement left out runs that failed such a check."}, "notes": ["The forces are those of the ferromagnetic state that was calculated, at 0 K. Heat that the spins carry is left out, and so is their scattering of phonons. That scattering would lower the lattice's part, above all where the spins are disordered. In our test at 300 K, MnF₂, MnO and MnTe, and NiO and Fe₂O₃ with a U, came out at 0.7 to 1.4 times their measured conductivities, but Cr₂O₃ at 3.4 times.", "The crystal is taken as perfectly ordered, and any mixing of its elements on one kind of site, as in a solid solution, would usually lower the conductivity, and greatly if their masses differ widely.", "An element's sites are numbered in the order in which the structure lists them.", "Wavevectors q are in the reciprocal axes of the conventional cell.", "The remaining notes are on the crystal's structure and ground state.", "In our tests on five chlorides and bromides, the gap in r²SCAN with a U was up to 1.5 eV too narrow. We have tested no fluoride, whose gap may be several eV too narrow.", "r²SCAN+U can choose the wrong magnetic order, or give one to a crystal that really has none.", "With a U, an order of the d orbitals can distort a crystal far more than it really does."], "caution": "Some of these results are doubtful; see the notes after them.", "structure": {"cell": {"a": 4.674, "b": 5.355, "c": 6.579, "alpha": 102.29, "beta": 109.56, "gamma": 90.17}, "sites": [["V", "2i", 0.0643, 0.2159, 0.1902], ["V", "2i", 0.3929, 0.2809, 0.7957], ["O", "2i", 0.1298, 0.1216, 0.9091], ["O", "2i", 0.2635, 0.6239, 0.9031], ["F", "2i", 0.0907, 0.241, 0.4927], ["F", "2i", 0.3359, 0.5304, 0.2997], ["F", "2i", 0.4531, 0.0405, 0.2932]], "relaxed_in": "r²SCAN+U (U = 1 eV on V)", "starting_structure": "a guess, made by putting other elements into another crystal's structure, and relaxing or resizing it with learned potentials"}, "values": {"conductivity_W_per_m_K": null}, "ground_state": {"method": "r²SCAN+U", "program": "dft", "energy_above_hull_meV_per_atom": 8, "magnetic_order": "ferromagnetic"}, "notes_on_the_results": {"notes": ["The conductivity isn't settled, since the fitted force constants miss the cubic forces by 30.1%, where the limit is 25%. That is a failure of the fit, which in a magnet or a metal can come of the electrons changing their state as the atoms move.", "The solution itself came to 10.1 W/(m K), as a mean over directions. That and the figures below may be far off, and count as no values. The force constants were fitted to the forces in 142 randomly displaced supercells, with Born charges found by perturbation theory with PBEsol+U, on the crystal as relaxed in that, with a U of 2.4 eV on V.", "By direction, the solution came to 9.72 W/(m K) along a, 11.8 along b and 9.17 along c, and its principal values are 8.59, 9.75 and 11.9. The lowest lies 16° from the normal to a and b.", "The heat capacity is 3.01 MJ/(m³ K). In displacements as large as classical thermal motion's, the cubic forces are 18% of the harmonic ones. The strongest bonds set that figure, which says little of a loosely held atom. Over all the modes, most of which carry little heat, the phonons' widths are on average 1.5% of their frequencies. Four-phonon collisions make 5% of the scattering of those that carry the heat.", "Half of the heat is carried by phonons below 90 cm⁻¹, and nine tenths below 222, in a spectrum that reaches 730. Half is carried by free paths of over 31 nm, in modes that hold 1.3% of the heat capacity. Half is carried by phonons that are faster than 4.0 km/s, and half by those that live longer than 7.0 ps. These medians follow whichever modes still carry the heat, so more scattering can raise them.", "By frequency, in steps of 50 cm⁻¹ from zero, the shares of the heat are 19, 38, 25, 6, 3, 3 and 2%, with 4% above 350. By branch, counted from the lowest at each wavevector, the first 6 carry 31, 29, 21, 2, 1 and 1%, and the other 36 together 14%.", "These are the 8 modes with the largest shares of the heat on this mesh of 567 wavevectors, each with its number of equivalent wavevectors, its frequency, speed and lifetime, and their joint share: branch 3 at q = (0, 1/9, 0), ×2, 48 cm⁻¹, 6.7 km/s, 26 ps, 1.9%; branch 1 at q = (0, 1/9, 0), ×2, 23 cm⁻¹, 3.6 km/s, 87 ps, 1.8%; branch 3 at q = (1/9, 0, −1/7), ×2, 59 cm⁻¹, 6.2 km/s, 21 ps, 1.5%; branch 3 at q = (0, 1/9, −1/7), ×2, 66 cm⁻¹, 6.9 km/s, 18 ps, 1.5%; branch 3 at q = (0, 0, 1/7), ×2, 60 cm⁻¹, 7.5 km/s, 15 ps, 1.5%; branch 1 at q = (1/9, 0, 0), ×2, 34 cm⁻¹, 4.6 km/s, 35 ps, 1.5%; branch 3 at q = (1/9, 0, 0), ×2, 53 cm⁻¹, 6.1 km/s, 16 ps, 1.2%; branch 2 at q = (0, 0, 1/7), ×2, 24 cm⁻¹, 3.0 km/s, 65 ps, 1.1%. The modes nearest Γ also stand for the longer waves that the mesh misses, so their shares, and those of the lowest frequencies, depend on the mesh.", "It would be 5% higher without four-phonon scattering, the same with one isotope of each element, and the same by relaxation times, which treat every collision as resisting the flow. Tunnelling between modes gives 5% of it, or 0.51 W/(m K), which is left out of the shares of the heat above. Our own correction for the longest sound waves, which phono3py's mesh samples poorly, gives 12% of the conductivity. In grains of 100 nm, whose walls scatter every phonon, it is 7.19 W/(m K), or 71% as much. That includes 0.51 W/(m K) of tunnelling, which was calculated again with the walls' scattering added to the modes' widths. Of the heat in those grains, tunnelling aside, half is carried below 105 cm⁻¹ and nine tenths below 272, and the lowest three branches carry 75%. With tunnelling, the conductivity within such a grain is 7.03 W/(m K) along a, 8.57 along b and 6.31 along c. Tunnelling isn't calculated again for the mean values without four-phonon scattering and with one isotope of each element, but is held at 0.51 W/(m K).", "By the fitted force constants, the lowest optical mode at Γ is 137 cm⁻¹, with 79% of its kinetic energy on F (35% on F2 and 35% on F3) and 15% on V; and the lowest mode of the waves that double the cell, at q = (0, 0, 1/2), is 57 cm⁻¹, moving the atoms mostly along b, with 57% of its kinetic energy on V (29% on V1 and 29% on V2), 24% on F (12% on F2 and 12% on F3) and 19% on O. A mode can be low because its atoms are heavy, so these shares needn't show which atom is held most loosely.", "A separate calculation of its harmonic spectrum, by frozen waves, found no imaginary mode at its own wavevectors.", "The remaining notes are on the crystal's structure and ground state.", "The crystal's relaxation began in space group C2/c with 14 atoms in the primitive cell, and didn't keep that symmetry."]}, "run_times": {"this_property": ["Drawing of randomly displaced supercells: 2 s on 4 vCPUs (AMD EPYC).", "r²SCAN+U single point, 146 runs (spin-polarised): from 30 s (42 atoms, 12 k-points) to 4.1 min (70 atoms, 18 k-points) on 16 vCPUs (AMD EPYC), summing to 3.1 h.", "PBEsol+U single point, 4 runs (14 atoms, spin-polarised): from 12 s (36 k-points, light settings) to 30 s (72 k-points) on 4 vCPUs (AMD EPYC), summing to 78 s.", "PBEsol+U single point (14 atoms, 288 k-points, spin-polarised): 28 s on 16 vCPUs (AMD EPYC).", "PBEsol+U search for the lowest filling of the orbitals, 2 runs (14 atoms, spin-polarised, light settings): 18 s (16 k-points) and 69 s (18 k-points) on 4 vCPUs (AMD EPYC).", "PBEsol+U relaxation, 2 runs (14 atoms, spin-polarised): 40 s (280 k-points, 2 steps) and 51 s (120 k-points, 10 steps) on 16 vCPUs (AMD EPYC).", "PBEsol+U single point with band energies, 3 runs (14 atoms, 280 k-points, spin-polarised): from 27 s (bands at 75 k-points) to 46 s (bands at 437 k-points) on 16 vCPUs (AMD EPYC), summing to 1.7 min.", "PBEsol+U DFPT permittivity and Born charges with their ground state (14 atoms, 280 k-points, further k-points of its own for the field's response, spin-polarised): 6.1 min on 16 vCPUs (AMD EPYC).", "phono3py and FourPhonon, phonon Boltzmann transport with three-phonon scattering and randomly sampled four-phonon processes, after a fit of force constants to given forces (14 atoms, 567 three-phonon q-points): 14 min on 16 vCPUs (AMD EPYC).", "Together these used 56 vCPU-hours."]}}